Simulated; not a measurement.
{"subject": "Diffusion of one Mo adatom on W(110) under 3% of biaxial compression", "series": ["Adatoms on W(110) under 3% of biaxial compression, in which the adatom changes", "Mo adatoms on W(110), under strain, in which the biaxial strain changes"], "substrate": "The cell has W₆₄ and one adatom, in 10.62 × 10.62 Å at 109°, and is 22.2 Å high. It was cut from the bcc crystal (a = 3.162 Å in r²SCAN+rVV10), with close-packed rows along x, and its lowest 32 atoms are held. The clean slab was relaxed in each semilocal method, also from one random shake, which found nothing lower by over 0.02 eV. No other reconstruction was tried, whatever the real face does.", "method": {"r²SCAN+rVV10": "Plane-wave PAW in the DFT code, with a cutoff of 450 eV (the middle of a smooth one), 3 × 3 k-points centred on Γ, Gaussian smearing of 0.15 eV extrapolated to zero, and a dipole correction. Sites and saddles were run without spin, unless a test of each found a lower magnetic state. Each site and saddle is converged to 0.03 eV/Å on DFT's own forces, and each saddle's DFT curvature along its path is negative or nearly zero, unless a doubt says otherwise. Forces had an SCF tolerance of 1e-6 eV an atom, which is looser than the default. Each energy had the default, and the program's search for lower electronic states.", "PBEsol": "Converged in the same way at its own lattice constant (-0.2%), with a cutoff of 420 eV. Its points began at r²SCAN+rVV10's, and it had no search of its own for other sites or paths.", "RPBE": "Converged in the same way at its own lattice constant (+1.1%), with a cutoff of 420 eV. Its points began at r²SCAN+rVV10's, and it had no search of its own for other sites or paths.", "search": "The learned potential PET-MAD-S v1.6.0 and then PET-OMat-S v1.0.0, corrected to this case's 10 r²SCAN+rVV10 points, proposed the structures. From 6 unlike places it found 1 site and traced 2 paths between sites, and 2 exchanges with one surface atom, of which DFT followed the lowest if it came within about 0.6 eV of the hops. Every energy here is DFT's, but which sites a saddle joins, and the stability of each point in other directions, rest on that corrected potential. An exchange that DFT didn't follow can still end far below the adatom's lowest site.", "left_out": "The energies have no zero-point or thermal part, and no spin–orbit coupling. The cell is neutral, and the surface has no defects but those named."}, "known_errors": ["No measurement on a strained, capped, alloyed or partly covered metal was compared. Against 87 measured barriers on flat faces, mostly of metals, r²SCAN+rVV10's median error is 26% (0.08 eV), more often too high than too low, which misses our mark of 20%. Between cases that share an adatom or a substrate and differ by over 0.1 eV, it has the right order in 169 of 186 pairs, with a mean error of 47% of the mean difference. The measurements have errors too, and those of different laboratories sometimes differ severalfold. On the 67 that all three have, the median errors are 25% in r²SCAN+rVV10, 26% in PBEsol and 19% in RPBE.", "Against 26 measured adsorption energies of metal atoms, nearly all on metals, r²SCAN+rVV10's median error is 26% (0.53 eV; always guessing the measured median gives 15%), and it binds too strongly in 21. That misses our mark of 10%.", "A harder search from other starts, begun on another potential, was made for 24 random cases of this sort. It changed none of 31 barriers by over 0.03 eV, and 2 more had a value in only one of the searches. Rearranged structures are only met by chance, and it met one over 0.1 eV below the usual search's lowest in 1 of those cases. In one its lowest site was 1.6 eV (20%) higher.", "In 15 random cases on flat metals, two more layers with a finer k-mesh and more vacuum changed barriers by a mean of 0.01 eV (2% of their mean size) and at most 0.03 eV, and adsorption energies by a mean of 0.04 eV (1% or less of their mean size) and at most 0.14 eV. In 1 case the larger cell gave no barrier. In one more the two cells' lowest sites were unlike structures, 2.8 eV apart.", "In 11 random cases on flat metals, a wider cell changed barriers by a mean of 0.01 eV (3% of their mean size) and at most 0.07 eV, and adsorption energies by a mean of 0.04 eV (1% of their mean size) and at most 0.11 eV. In one more the two cells' lowest sites were unlike structures, 1.1 eV apart."], "meanings": "An adsorption energy is from the clean slab and the free atom, and is negative where the atom binds. A barrier for hopping is the highest saddle on the lowest route that was found from the adatom's lowest site to a copy of it, less that site's energy. A structure counts as rearranged, and not as a site, if an atom of the slab has left its place, or if the adatom lies over 2 Å below where it would touch the slab from above (by covalent radii).", "energies_eV": {"barrier for hopping, in the easiest direction": {"r²SCAN+rVV10": 0.791, "PBEsol": 0.786, "RPBE": 0.753}, "adsorption energy": {"r²SCAN+rVV10": -5.125, "PBEsol": -6.083, "RPBE": -4.956}}, "agreement_between_methods": ["The barrier for hopping spans 0.038 eV among these 3 methods, or 5% of their mean size.", "The adsorption energy spans 1.127 eV among these 3 methods, or 21% of their mean size.", "They agree on the sign of each energy that more than one of them gives."], "rates_per_second": {"about": "At 25, 100, 250 and 400 °C, for crossing one copy of that saddle from the site that its barrier counts from, by transition-state theory with no tunnelling or recrossing. Every method takes r²SCAN+rVV10's prefactors, which treat the adatom alone, on a held slab, as a quantum harmonic oscillator. The prefactors haven't been checked against measurements, and an error of 0.1 eV in a barrier changes a rate 49-fold at 25 °C and 5.6-fold at 400 °C.", "hopping, in the easiest direction": {"prefactor": "2.1e12, 2.1e12, 2.1e12, 2.1e12 (from vibrations of 1.9, 4.5 and 7.7 THz at the site, and 4.1 and 7.7 THz across the saddle)", "r²SCAN+rVV10": "9.0e-2, 4.4e1, 5.0e4, 2.5e6", "PBEsol": "1.1e-1, 5.1e1, 5.6e4, 2.7e6", "RPBE": "3.9e-1, 1.4e2, 1.2e5, 4.8e6", "fastest_over_slowest": "4.4, 3.3, 2.3, 1.9"}}, "routes_in_r²SCAN+rVV10": {"barrier for hopping, in the easiest direction": "Routes of this height span the whole plane. On the corrected potential one of them has 1 move, of 2.7 Å, and advances by (2.7, 0.0) Å."}, "sites_and_saddles_in_r²SCAN+rVV10": {"lowest site": {"place": "a long bridge (the lattice's own site)", "nearest_neighbours_A": "2 W at 2.44, 1 W at 2.77, 1 W at 2.78", "height_over_the_clean_slab's_outermost_atom_A": 1.89, "most_displaced_atom_of_the_slab": "W, by 0.12 Å", "adatom's_Bader_charge_e": -0.05, "adatom's_Hirshfeld_moment_muB": 0.0, "change_in_the_work_function_eV": -0.64, "atoms_around_the_adatom_A": "Mo 0.00 0.00 0.00; W 0.90 1.27 -1.88; W -0.90 -1.28 -1.88; W -1.74 1.23 -1.78; W 1.74 -1.23 -1.78; W 0.00 0.00 -4.11"}, "saddle of the hop": {"energy_over_the_lowest_site_eV": 0.791, "place": "a short bridge", "nearest_neighbours_A": "2 W at 2.39", "height_over_the_clean_slab's_outermost_atom_A": 1.92, "most_displaced_atom_of_the_slab": "W, by 0.09 Å", "adatom's_Bader_charge_e": 0.01, "adatom's_Hirshfeld_moment_muB": 0.0, "change_in_the_work_function_eV": -0.61, "adatom's_rough_share_of_the_motion_along_the_path": 0.95, "atoms_around_the_adatom_A": "Mo 0.00 0.00 0.00; W 1.39 0.02 -1.94; W -1.39 -0.02 -1.94; W -0.43 -2.46 -1.85; W 0.43 2.46 -1.85; W 2.22 -2.50 -1.87; W -2.22 2.50 -1.87"}}, "clean_surface": {"work_function_eV": {"r²SCAN+rVV10": 5.13, "PBEsol": 5.03, "RPBE": 4.82}, "top_layer's_d_band_centre_from_the_Fermi_level_eV": {"r²SCAN+rVV10": {"W": -0.04}}}, "free_atom": {"moment_muB": {"r²SCAN+rVV10": 6.0, "PBEsol": 6.0, "RPBE": 6.0}}, "run_times": ["r²SCAN+rVV10 relaxation of a bulk metal in the DFT code (1 atoms): 9 s on 8 vCPUs (AMD EPYC).", "r²SCAN+rVV10 relaxation of a clean slab (64 atoms): 330 s on 16 vCPUs (AMD EPYC).", "search for sites and paths on the learned potential PET-MAD-S v1.6.0 (65 atoms): 128 s on 8 vCPUs (AMD EPYC).", "r²SCAN+rVV10 single points that steer the search in the DFT code, 3 runs (65 atoms): 76 to 615 s each on 16 vCPUs (Intel Xeon).", "search for sites and paths on the learned potential PET-OMat-S v1.0.0, corrected to the DFT points so far, 3 runs (65 atoms): 82 to 163 s each on 8 vCPUs (AMD EPYC).", "r²SCAN+rVV10 points that settle a minimum, and its search for lower states, in the DFT code (65 atoms): 915 s on 16 vCPUs (Intel Xeon).", "r²SCAN+rVV10 points that settle a saddle, and its search for lower states, in the DFT code (65 atoms): 1,352 s on 16 vCPUs (Intel Xeon).", "r²SCAN+rVV10 single point of a clean slab, with the search for lower states, in the DFT code (64 atoms): 688 s on 16 vCPUs (AMD EPYC).", "r²SCAN+rVV10 states of a free atom in the DFT code (1 atoms): 25 s on 8 vCPUs (AMD EPYC).", "r²SCAN+rVV10 single points for the adatom's vibrations in the DFT code, 2 runs (65 atoms): 181 to 288 s each on 16 vCPUs (AMD EPYC, Intel Xeon).", "PBEsol relaxation of a bulk metal in the DFT code (1 atoms): 8 s on 8 vCPUs (AMD EPYC).", "PBEsol relaxation of a clean slab, 2 runs (64 atoms): 25 to 230 s each on 16 vCPUs (AMD EPYC, Intel Xeon 6975P-C).", "PBEsol single point of a clean slab, with the search for lower states, in the DFT code (64 atoms): 453 s on 16 vCPUs (Intel Xeon).", "PBEsol states of a free atom in the DFT code (1 atoms): 10 s on 8 vCPUs (AMD EPYC).", "PBEsol points that settle a minimum, and its search for lower states, in the DFT code (65 atoms): 547 s on 16 vCPUs (AMD EPYC 9755).", "PBEsol points that settle a saddle, and its search for lower states, in the DFT code (65 atoms): 250 s on 16 vCPUs (AMD EPYC).", "RPBE relaxation of a bulk metal in the DFT code (1 atoms): 7 s on 8 vCPUs (AMD EPYC).", "RPBE relaxation of a clean slab, 2 runs (64 atoms): 37 to 636 s each on 16 vCPUs (Intel Xeon, Intel Xeon Platinum 8375C).", "RPBE single point of a clean slab, with the search for lower states, in the DFT code (64 atoms): 576 s on 16 vCPUs (Intel Xeon).", "RPBE states of a free atom in the DFT code (1 atoms): 9 s on 8 vCPUs (AMD EPYC).", "RPBE points that settle a minimum, and its search for lower states, in the DFT code (65 atoms): 577 s on 16 vCPUs (Intel Xeon).", "RPBE points that settle a saddle, and its search for lower states, in the DFT code (65 atoms): 453 s on 16 vCPUs (Intel Xeon)."]}